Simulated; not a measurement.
{"formula": "Pb(SCN)Cl", "space_group": "Pnma", "property": "refractive index and optical absorption", "method": {"name": "r²SCAN with spin–orbit coupling, by independent particles, with the shift that would give HSE06's gap without the coupling, and without excitons, local fields or phonons", "program": "dft", "known_error": "In our tests it missed 15 measured gaps of compounds of Tl, Pb or Bi by 0.4 eV on average, mostly too low, and eight refractive indices were 4% too high."}, "notes": ["Each transition is smeared by 0.1 eV, which limits how well an onset is placed.", "Local fields, which are strong in a molecule or a molecular ion, would lower the index most along its bonds, and can halve the birefringence.", "In our tests on five halides of Tl or Pb, HSE06's gap with the coupling was 0.4 to 1.0 eV narrower than the measured one.", "The remaining notes are on the crystal's structure and ground state.", "Without spin–orbit coupling, the gap in r²SCAN of a halide of Tl or Pb is typically about 10% too narrow.", "With spin–orbit coupling a gap in r²SCAN is usually too narrow, so it needn't be nearer the real one than the gap without."], "structure": {"cell": {"a": 10.133, "b": 4.225, "c": 9.853}, "sites": [["Pb", "4c", 0.1957, 0.25, 0.0728], ["C", "4c", 0.0193, 0.25, 0.6405], ["N", "4c", 0.1295, 0.25, 0.6032], ["S", "4c", 0.3659, 0.25, 0.8092], ["Cl", "4c", 0.4026, 0.25, 0.3978]], "relaxed_in": "r²SCAN", "starting_structure": "a measured one from the Crystallography Open Database"}, "values": {"refractive_index_at_long_wavelengths": 2.29, "electronic_permittivity": 5.23, "refractive_index_at_589_nm": 2.43, "refractive_index_at_589_nm_by_polarisation": {"along a": 2.7, "along b": 2.2, "along c": 2.35}, "birefringence_at_long_wavelengths": 0.425, "birefringence_at_589_nm": 0.504, "abbe_number": 12, "onset_of_direct_absorption_at_1_per_μm_eV": 3.46, "onset_above_band_gap_eV": 0.05, "onset_of_direct_absorption_at_10_per_μm_eV": 3.72, "direct_absorption_at_589_nm_per_μm": 0, "efficiency_of_an_ideal_solar_cell_0.5_μm_thick_by_direct_absorption_percent": 1.4}, "ground_state": {"method": "r²SCAN", "program": "dft", "energy_above_hull_meV_per_atom": 174, "magnetic_order": "none"}, "notes_on_the_results": {"notes": ["Every transition is moved up by 0.58 eV, which without the coupling would make the least direct gap 4.02 eV, as in HSE06. The coupling narrows r²SCAN's least direct gap by 0.58 eV, to 2.86 eV, which the shift makes 3.44 eV. It narrows r²SCAN's band gap by 0.61 eV, and the same change turns the 4.02 eV in HSE06 into 3.41 eV.", "Some polarisation reaches 1 per μm at 3.44 eV, and at 3.56 eV all of them do, a spread of 0.12 eV. By axis, it is first reached at 3.56 eV along a, 3.53 eV along b and 3.44 eV along c.", "Up to 10 eV, the mean ε₂, smoothed by 0.1 eV, has peaks of 8.7 at 4.2 eV and 7.7 at 5.5 eV.", "Without the coupling, by the same functional and shift, absorption would reach 1 per μm at 4.19 eV, which is 0.17 eV above its band gap of 4.02 eV; the spread between polarisations would be 0.18 eV; the index at 589 nm would be 2.34; the Abbe number would be 15.4; a film's efficiency would be 0.0%."]}, "run_times": {"this_property": ["r²SCAN single point, 2 runs (20 atoms): 13 s (24 k-points) and 21 s (90 k-points) on 4 vCPUs (AMD EPYC).", "HSE06 single point with band energies (20 atoms, 12 k-points, bands at 4 k-points): 22 s on 16 vCPUs (AMD EPYC).", "r²SCAN+SOC single point with band energies (20 atoms, 24 k-points, with a search for the band edges over many further k-points): 14 s on 16 vCPUs (AMD EPYC).", "r²SCAN+SOC single point with independent-particle optics (20 atoms, 63 k-points, 1,701-point k-mesh for the optics, 304 bands): 11 min on 16 vCPUs (AMD EPYC).", "r²SCAN single point with independent-particle optics (20 atoms, 63 k-points, 1,701-point k-mesh for the optics, 152 bands): 85 s on 16 vCPUs (AMD EPYC).", "r²SCAN single point with independent-particle optics (20 atoms, 40 k-points, 20-point k-mesh for the optics, 152 bands, k·p interpolation between the k-points): 80 s on 4 vCPUs (AMD EPYC).", "Together these used 3.6 vCPU-hours."]}}